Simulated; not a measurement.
{"formula": "Ta3Mo4", "space_group": "R-3m", "property": "plasma frequency and Fermi velocity", "method": {"name": "r²SCAN", "program": "The DFT code and BoltzTraP2 26.3.1", "known_error": "In our tests on 28 metals, its plasma frequencies missed the measured ones by 13% in the median and were mostly too high, most of all in the magnets Fe and FeSn, at 1.7 and 2.6 times the measured."}, "notes": ["BoltzTraP2 interpolated the bands from 512 irreducible k-points. The sums over the Fermi surface are at 300 K, without spin–orbit coupling. The plasma frequency is Drude's, unscreened. All electrons are taken to have one mean free path λ, which isn't calculated. Correlations that make electrons heavier are left out."], "structure": {"cell": {"a": 4.508, "c": 19.692}, "sites": [["Ta", "3a", 0, 0, 0], ["Ta", "6c", 0, 0, 0.4264], ["Mo", "6c", 0, 0, 0.1463], ["Mo", "6c", 0, 0, 0.2839]], "relaxed_in": "r²SCAN", "starting_structure": "a calculated one from the Alexandria database"}, "values": {"plasma_frequency_eV": 6.23, "rms_fermi_velocity_1e5_m_per_s": 7.53, "resistivity_times_mean_free_path_1e-16_ohm_m2": 9.85, "lowest_plasma_frequency_eV": 5.69, "highest_plasma_frequency_eV": 6.49, "resistivity_times_mean_free_path_along_best_axis_1e-16_ohm_m2": 9.17, "resistivity_times_mean_free_path_along_worst_axis_1e-16_ohm_m2": 11.6}, "ground_state": {"method": "r²SCAN", "program": "dft", "energy_above_hull_meV_per_atom": 0, "magnetic_order": "none"}, "notes_on_the_results": {"notes": ["The plasma frequency is 6.49 eV in the ab plane and 5.69 along c, with a root mean square of 6.23. On their own k-mesh, these sums have 0.43 states per eV and atom at the Fermi level.", "The resistivity times λ is 9.17 × 10⁻¹⁶ Ω m² in the ab plane and 11.6 along c, with a harmonic mean of 9.85."]}, "run_times": {"this_property": ["r²SCAN single point with band energies, 2 runs (7 atoms, 392 k-points): 11 s (bands at 80 k-points) and 17 s (bands at 213 k-points) on 4 vCPUs (AMD EPYC).", "r²SCAN single point with band energies, 3 runs (7 atoms, 392 k-points): from 8 s (bands at 320 k-points) to 10 s (bands at 512 k-points) on 16 vCPUs (AMD EPYC), summing to 28 s.", "BoltzTraP2, band interpolation and Boltzmann transport, 3 runs (7 atoms, 5 bands): from 9 s (80 irreducible k-points) to 11 s (512 irreducible k-points) on 4 vCPUs (AMD EPYC), summing to 29 s.", "Together these used 11 vCPU-minutes."]}}